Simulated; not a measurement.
{"formula": "Ba2Cu2ThS5", "space_group": "C2/m", "property": "refractive index and optical absorption", "method": {"name": "r²SCAN by independent particles, moved to HSE06's gap, without excitons, local fields, phonons or spin–orbit coupling", "program": "dft", "known_error": "In our tests on 54 crystals with direct gaps over 1.2 eV, it missed the refractive index measured below the gap by 3% on average, while Abbe numbers were about a quarter too high, and absorption near the edge was often only half the measured."}, "notes": ["The onsets share the error of HSE06's gap. In our tests on 80 compounds of Cu or Ag, HSE06 missed the measured gap by 0.35 eV on average, and was usually too narrow.", "Coordinates of k are in the reciprocal axes of the conventional cell.", "The remaining notes are on the crystal's structure and ground state.", "r²SCAN puts Cu's and Ag's filled d levels too high, so such a compound's gap is typically 0.6 to 1.1 eV too narrow, and can close."], "caution": "Some of these results are doubtful; see the notes after them.", "structure": {"cell": {"a": 13.657, "b": 4.128, "c": 9.44, "beta": 115.47}, "sites": [["Ba", "4i", 0.1759, 0, 0.6901], ["Cu", "4i", 0.4471, 0, 0.7014], ["Th", "2a", 0, 0, 0], ["S", "2d", 0, 0.5, 0.5], ["S", "4i", 0.1453, 0, 0.3127], ["S", "4i", 0.3867, 0, 0.0694]], "relaxed_in": "r²SCAN", "starting_structure": "a measured one from the Crystallography Open Database"}, "values": {"refractive_index_at_long_wavelengths": 2.48, "electronic_permittivity": 6.16, "refractive_index_at_589_nm": 2.68, "refractive_index_at_589_nm_by_polarisation": {"at 13° from a": 2.57, "along b": 2.74, "at 12° from c": 2.74}, "birefringence_at_long_wavelengths": 0.11, "birefringence_at_589_nm": 0.17, "abbe_number": null, "onset_of_direct_absorption_at_1_per_μm_eV": 1.96, "onset_above_band_gap_eV": 0.22, "onset_of_direct_absorption_at_10_per_μm_eV": 3.38, "direct_absorption_at_589_nm_per_μm": 1.3, "efficiency_of_an_ideal_solar_cell_0.5_μm_thick_by_direct_absorption_percent": 19.4}, "ground_state": {"method": "r²SCAN", "program": "dft", "energy_above_hull_meV_per_atom": 0, "magnetic_order": "none"}, "notes_on_the_results": {"notes": ["Every transition is moved up by 0.59 eV, which makes the least direct gap 1.83 eV, as in HSE06. The band gap in HSE06 is 1.74 eV, and without phonons nothing is absorbed between the two.", "The transition across r²SCAN's least direct gap, at the zone-boundary point k = (1, 0, 0), is weak: its Kane energy 2|p|²/m is 0.34 eV, as a mean over polarisations. The first transition at that point whose mean Kane energy is 1 eV or more lies 1.58 eV higher.", "Some polarisation reaches 1 per μm at 1.84 eV, and at 2.34 eV all of them do, a spread of 0.50 eV. The first polarisation lies at 32° from a and the last at 56° from a, 87° apart.", "Up to 9 eV, the mean ε₂, smoothed, has peaks of 6.9 at 4.5 eV and 7.8 at 6.7 eV.", "Light of 589 nm lies above the direct gap, so the index there is the real part of a complex one, which we haven't tested and which can change fast with the wavelength. The mean index rises by 0.0774 from 656 to 486 nm, for an Abbe number of 21.8, which doesn't count, since the crystal absorbs at or near those wavelengths.", "Sunlight (AM1.5G) offers 21.4 mA/cm² above the band gap of 1.74 eV, of which a film 500 nm thick on a mirror, with no reflection at its front, absorbs 14.8 by direct transitions. With only the radiative loss of a perfect absorber with that gap, a film's efficiency would be 19.4%."]}, "run_times": {"this_property": ["HSE06 single point with band energies (10 atoms, 81 k-points, bands at 4 k-points): 34 s on 16 vCPUs (AMD EPYC).", "r²SCAN single point with independent-particle optics, 2 runs (10 atoms, 81 k-points): 19 s (1 k-point for the optics, 38 empty bands) and 7.6 min (67 empty bands) on 4 vCPUs (AMD EPYC).", "Together these used 41 vCPU-minutes."]}}